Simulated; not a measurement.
{"molecule": "Ni(dmamp)2", "what": "How bis(1-dimethylamino-2-methyl-2-propoxo)nickel ionises, takes up an electron and breaks into ions, in the gas", "formula": "C12H28N2NiO2", "ligands": {"dmamp": "1-dimethylamino-2-methyl-2-propoxo"}, "about": "Each species is calculated as one molecule in vacuum, in its lowest form found. Molecules are chosen to fill series, and some have never been made.", "series": ["The ions of M(dmamp)2, in the gas", "The ions of Ni(dmamp)X, in the gas", "The ions of NiX2, in the gas", "The ions of NiH₂₋ₙ(dmamp)ₙ, in the gas", "The ions of NiF₂₋ₙ(dmamp)ₙ, in the gas", "The ions of Ni(OH)₂₋ₙ(dmamp)ₙ, in the gas", "Ions by the loss of dmamp from M(dmamp)2, in the gas", "Ions by the loss of X from Ni(dmamp)X, in the gas", "Ions by the loss of dmamp from Ni(dmamp)X, in the gas", "Ions by the loss of X from NiX2, in the gas"], "method": {"program": "PySCF 2.15.1, with density fitting. Our own code converges most of its orbitals, by direct minimisation, moves the atoms, and does some of its sums in a faster order.", "structures": "Relaxed in ωB97X-D3(BJ) and def2-TZVP (def2-SVP on C and H past 12 atoms), with core potentials beyond Kr, and with diffuse s and p functions for an anion. Differences of its forces gave the harmonic vibrations. Hirshfeld's charges and spins rest on spherical, spin-restricted Hartree–Fock atoms in their ground configurations, with fractional fillings.", "search": "A neutral's shapes, conformers and spins were searched with the learned potential OrbMol-v2, and then with DFT. Each ion was relaxed in its likely spins, first in def2-SVP, from the neutral's structure, from forms that the potential proposed and, with up to 8 atoms, from stretched and bent ones. It's the lowest form that any start reached, even if its bonds changed. Other isomers weren't searched for, and may lie lower.", "energies": "Differences of single points on those structures, with all electrons and scalar relativity (X2C), in x2c-TZVPPall with diffuse s, p and d functions (on H, x2c-TZVPall with a diffuse s). Each electronic state is the lowest found in ωB97X-D3(BJ), and the other methods start from it. Open shells are unrestricted, and so is a singlet where that was found to lower it. The main method is ωB97M-V, whose VV10 term is added after convergence, and B2GP-PLYP is a double hybrid. Each species has the spin that is lowest in ωB97M-V, unless all three other functionals put another lower. PBE0, and r²SCAN more so, tend to spread a hole or an extra electron too widely, which makes such ions too stable. An anion counts only if it holds its electron, in ωB97M-V and at its own structure, since the energy of one that doesn't depends on the basis.", "shared_terms": "Every method's value includes the same spin–orbit shift, from two-component X2C with Boettger's screening, in a split-valence basis, with 30% exact and 70% non-collinear Slater exchange, whose spin part is scaled where a transition metal's spin would otherwise change. In tests that scaling itself lowered a state by up to 0.14 eV (2% of an ionisation energy), and which states had it isn't recorded. The shift can also miss much of a degenerate level's lowering, which matters most in small radicals of heavy metals. Adiabatic values and thresholds are for 0 K, with the same unscaled zero-point energies. Vertical ones have none. An affinity is positive where the anion lies below the neutral.", "neutrals_whose_search_was_refined_in_PBE0-D3(BJ)_in_dft": ["Ni(dmamp)2", "Ni(dmamp)", "dmamp"]}, "checks_against_measurements": ["On 24 measured vertical ionisation energies of transition metals' compounds (d⁰ and d¹⁰ halides and oxides, metallocenes and two carbonyls), ωB97M-V is off by a mean of 0.22 eV (2.3%), which passes the limit of 5% that was set beforehand, as do its trends. It had no case like this one, so this counts as unchecked.", "On 23 measured adiabatic ionisation energies of transition metals' compounds (small oxides, carbonyls, Cp compounds and three monofluorides), ωB97M-V is off by a mean of 0.22 eV (2.9%), which passes the limit of 5% that was set beforehand, as do its trends. It had no case like this one, so this counts as unchecked.", "On 36 measured adiabatic electron affinities of transition metals' compounds (mostly oxides and carbonyls, with only two halides), ωB97M-V is off by a mean of 0.20 eV (9.8%), which passes the limit of 12% that was set beforehand, as do its trends. It had no case like this one, so this counts as unchecked.", "On 14 measured vertical detachment energies (two thirds of them of metal halides' closed-shell anions), ωB97M-V is off by a mean of 0.13 eV (2.7%), but that is too few to judge. It gave no value for 1 more. Its mean signed error is -2.0%, and its largest is 0.22 eV. Its differences between related molecules are 17% off, and 5 of the 5 that are clearly not zero have the right sign. The other methods' mean errors are PBE0-D3(BJ) 11.1% on 14, r²SCAN-D4 15.0% on 14, B2GP-PLYP-D3(BJ) 5.4% on 14, CCSD(T) 1.2% on 14.", "On 16 measured thresholds of dissociative ionisation (of halomethanes, three hydrides and three carbonyls), ωB97M-V is off by a mean of 0.25 eV (2.1%), which passes the limit of 3% that was set beforehand, as do its trends. It had no case like this one, so this counts as unchecked.", "Vertical affinities and the other thresholds have no check of their own."], "check_of_the_search": "120 of these molecules, of up to 25 atoms, were drawn at random and calculated again from other starts, with twice the search. Of 63 main-group ones, 59 kept their ionisation energies and adiabatic affinity within 0.05 eV (about 0.5% of an ionisation energy), and in 1 a value changed by over 0.2 eV or only one search found the ion. Of 57 with a transition metal, 54 kept their ionisation energies and adiabatic affinity within 0.05 eV (about 0.5% of an ionisation energy), and in none a value changed by over 0.2 eV or only one search found the ion.", "check_in_a_second_code": "Psi4 1.11 repeated ωB97M-V's single points for 56 small molecules drawn at random, from its own first guess and with no search for the electronic state. Of 99 adiabatic ionisation energies and affinities, 88 agree within 0.02 eV (about 0.2% of an ionisation energy, or 1% of an affinity), and 9 differ by over 0.1 eV. In 8 of those Psi4's total energies are the higher, as they would be if it stopped in a higher state. The median difference is 0.3 meV. ", "doubts": ["Some of these results are doubtful; see the notes after them."], "ionisation": {"vertical_ionisation_energy": {"eV": {"ωB97M-V": 6.7, "PBE0-D3(BJ)": 6.33, "r²SCAN-D4": 5.91, "B2GP-PLYP-D3(BJ)": 6.65}, "agreement": "They agree on its sign, and span 0.79 eV (12% of ωB97M-V's).", "of_which_eV": {"spin–orbit": 0.0}}, "adiabatic_ionisation_energy": {"eV": {"ωB97M-V": 6.38, "PBE0-D3(BJ)": 6.03, "r²SCAN-D4": 5.64, "B2GP-PLYP-D3(BJ)": 6.2}, "agreement": "They agree on its sign, and span 0.74 eV (12% of ωB97M-V's).", "of_which_eV": {"zero-point": 0.06, "spin–orbit": 0.0}}, "the_ion's_relaxation_from_the_neutral's_structure_in_ωB97M-V_eV": -0.38, "the_orbital_that_is_emptied_in_ωB97M-V": {"percent_on": {"Ni 3d": 76, "O 2p": 21}, "rms_radius_Å": 1.2, "without_that_electron_it_is_a": "doublet"}}, "attachment": {"adiabatic_electron_affinity": {"eV": {"ωB97M-V": 0.19, "PBE0-D3(BJ)": 0.2, "r²SCAN-D4": 0.06, "B2GP-PLYP-D3(BJ)": 0.54}, "agreement": "They agree on its sign, and span 0.48 eV (253% of ωB97M-V's).", "of_which_eV": {"zero-point": 0.2, "spin–orbit": 0.0}}, "anion's_vertical_detachment_energy": {"eV": {"ωB97M-V": 0.68, "PBE0-D3(BJ)": 0.58, "r²SCAN-D4": 0.66, "B2GP-PLYP-D3(BJ)": 1.12}, "agreement": "They agree on its sign, and span 0.54 eV (79% of ωB97M-V's).", "of_which_eV": {"spin–orbit": -0.01}}, "the_extra_electron's_orbital_in_the_relaxed_anion_in_ωB97M-V": {"percent_on": {"Ni 3d": 91, "O 2p": 7}, "rms_radius_Å": 1.0, "without_that_electron_it_is_a": "triplet"}, "notes": ["At the neutral's structure, Ni(dmamp)2⁻ isn't bound in these calculations, so no vertical affinity is given."]}, "breaking": {"a_threshold_is": "The least energy that an electron has to bring, for two parts at rest in their lowest forms. An ion can appear later than that, since no barrier or rate of breaking is calculated, and attachment happens only at the molecule's resonances, which aren't calculated either. A negative threshold means that the step gives out energy. To break a bond into neutrals or an ion pair, an electron usually has to excite the molecule first, which can take several eV more than the energy given. Only the breaks that are listed were calculated, and another, such as one within a ligand or the loss of H2 or HX, may need less.", "breaks": [{"parts": [{"species": "Ni(dmamp)", "name": "(1-dimethylamino-2-methyl-2-propoxo)nickel", "spins": {"Ni(dmamp)": "doublet", "Ni(dmamp)⁺": "triplet", "Ni(dmamp)⁻": "triplet"}, "in_ωB97M-V_eV": {"adiabatic ionisation energy": 6.37, "adiabatic electron affinity": 0.25}}, {"species": "dmamp", "name": "1-dimethylamino-2-methyl-2-propoxyl radical", "spins": {"dmamp": "doublet", "dmamp⁺": "singlet", "dmamp⁻": "singlet"}, "in_ωB97M-V_eV": {"adiabatic ionisation energy, to dmamp⁺ (rearranged)": 4.65, "adiabatic electron affinity": 1.93}, "notes": ["dmamp⁺ has 1 stretched or broken C–H bond (3.66 Å) and 1 new O–H contact at a bonding distance (0.97 Å).", "In the search's def2-SVP, the lowest form with the neutral's bonds is a triplet 2.9 eV higher, which may not be a minimum."]}], "thresholds": [{"bond dissociation energy at 0 K": "Ni(dmamp)2 → Ni(dmamp) + dmamp", "eV": {"ωB97M-V": 4.55, "PBE0-D3(BJ)": 4.26, "r²SCAN-D4": 4.52, "B2GP-PLYP-D3(BJ)": 5.42}, "agreement": "They agree on its sign, and span 1.16 eV (25% of ωB97M-V's).", "of_which_eV": {"zero-point": -0.21, "spin–orbit": 0.0}}, {"dissociative ionisation": "e⁻ + Ni(dmamp)2 → Ni(dmamp)⁺ + dmamp + 2 e⁻", "eV": {"ωB97M-V": 10.91, "PBE0-D3(BJ)": 10.46, "r²SCAN-D4": 10.61, "B2GP-PLYP-D3(BJ)": 11.16}, "agreement": "They agree on its sign, and span 0.70 eV (6% of ωB97M-V's).", "of_which_eV": {"zero-point": -0.17, "spin–orbit": 0.0}, "dissociation_energy_of_Ni(dmamp)2⁺_into_these_in_ωB97M-V_eV": 4.53}, {"dissociative ionisation": "e⁻ + Ni(dmamp)2 → Ni(dmamp) + dmamp⁺ (rearranged) + 2 e⁻", "eV": {"ωB97M-V": 9.19, "PBE0-D3(BJ)": 9.11, "r²SCAN-D4": 9.55, "B2GP-PLYP-D3(BJ)": 9.94}, "agreement": "They agree on its sign, and span 0.83 eV (9% of ωB97M-V's).", "of_which_eV": {"zero-point": -0.09, "spin–orbit": 0.0}, "dissociation_energy_of_Ni(dmamp)2⁺_into_these_in_ωB97M-V_eV": 2.81}, {"dissociative attachment": "e⁻ + Ni(dmamp)2 → Ni(dmamp)⁻ + dmamp", "eV": {"ωB97M-V": 4.29, "PBE0-D3(BJ)": 3.88, "r²SCAN-D4": 4.03, "B2GP-PLYP-D3(BJ)": 4.92}, "agreement": "They agree on its sign, and span 1.04 eV (24% of ωB97M-V's).", "of_which_eV": {"zero-point": -0.25, "spin–orbit": 0.0}, "dissociation_energy_of_Ni(dmamp)2⁻_into_these_in_ωB97M-V_eV": 4.49}, {"dissociative attachment": "e⁻ + Ni(dmamp)2 → Ni(dmamp) + dmamp⁻", "eV": {"ωB97M-V": 2.61, "PBE0-D3(BJ)": 2.52, "r²SCAN-D4": 2.83, "B2GP-PLYP-D3(BJ)": 3.39}, "agreement": "They agree on its sign, and span 0.87 eV (33% of ωB97M-V's).", "of_which_eV": {"zero-point": -0.25, "spin–orbit": 0.0}, "dissociation_energy_of_Ni(dmamp)2⁻_into_these_in_ωB97M-V_eV": 2.81}, {"ion pair": "e⁻ + Ni(dmamp)2 → Ni(dmamp)⁻ + dmamp⁺ (rearranged) + e⁻", "eV": {"ωB97M-V": 8.94, "PBE0-D3(BJ)": 8.73, "r²SCAN-D4": 9.06, "B2GP-PLYP-D3(BJ)": 9.44}, "agreement": "They agree on its sign, and span 0.71 eV (8% of ωB97M-V's).", "of_which_eV": {"zero-point": -0.13, "spin–orbit": 0.0}}]}], "notes": ["In ωB97M-V the lowest dissociative ionisation here is e⁻ + Ni(dmamp)2 → Ni(dmamp) + dmamp⁺ (rearranged) + 2 e⁻, at 9.19 eV. It's the lowest in the other methods too.", "Of the thresholds given, the lowest whose ion keeps its own bonds is e⁻ + Ni(dmamp)2 → Ni(dmamp)⁺ + dmamp + 2 e⁻, at 10.91 eV.", "In ωB97M-V the lowest dissociative attachment here is e⁻ + Ni(dmamp)2 → Ni(dmamp) + dmamp⁻, at 2.61 eV. It's the lowest in the other methods too."]}, "structures": [{"species": "Ni(dmamp)2", "spin": "singlet", "spins_relaxed": ["singlet", "triplet"], "electronic_energies_of_other_low_spins_over_this_one_eV": {"triplet": {"ωB97M-V": 0.2, "PBE0-D3(BJ)": 0.07, "r²SCAN-D4": 0.26, "B2GP-PLYP-D3(BJ)": 0.24}}, "in_ωB97X-D3(BJ)": {"parts": [{"part": "Ni", "count": 1, "Hirshfeld_charge_e": 0.16}, {"part": "dmamp", "count": 2, "distances_Å": {"Ni–O": 1.84, "Ni–N": 1.95}, "Hirshfeld_charge_e": -0.08}], "angles_degrees": {"N–Ni–N": [180], "N–Ni–O": [88, 92], "O–Ni–O": [177]}, "zero_point_energy_eV": 11.048, "atoms_Å": "Ni 0.000 0.000 0.000; O 1.290 1.301 -0.172; C 1.761 1.361 -1.489; C 2.462 2.706 -1.718; C 2.760 0.220 -1.752; C 0.519 1.283 -2.397; N -0.416 0.241 -1.890; C -0.282 -1.034 -2.621; C -1.819 0.688 -1.984; H 1.770 3.534 -1.498; H 3.321 2.790 -1.035; H 2.828 2.811 -2.753; H 3.655 0.377 -1.130; H 2.330 -0.750 -1.458; H 3.077 0.166 -2.807; H 0.002 2.249 -2.321; H 0.753 1.104 -3.461; H -0.595 -0.905 -3.673; H 0.759 -1.373 -2.601; H -0.913 -1.781 -2.124; H -2.460 -0.087 -1.545; H -1.943 1.617 -1.411; H -2.100 0.869 -3.037; O -1.349 -1.237 0.193; C -1.063 -2.122 1.239; C -0.046 -3.182 0.778; C -2.355 -2.823 1.679; C -0.538 -1.263 2.404; N 0.415 -0.240 1.890; C 0.216 1.061 2.558; C 1.822 -0.647 2.069; H -0.509 -3.810 0.002; H 0.288 -3.837 1.601; H 0.835 -2.704 0.323; H -2.184 -3.514 2.522; H -2.764 -3.398 0.834; H -3.106 -2.076 1.977; H -1.399 -0.724 2.822; H -0.073 -1.846 3.218; H 0.899 1.791 2.104; H 0.411 0.975 3.643; H -0.818 1.396 2.401; H 2.069 -0.704 3.145; H 1.992 -1.629 1.615; H 2.458 0.095 1.570"}}, {"species": "Ni(dmamp)2⁺", "spin": "doublet", "⟨S²⟩_in_ωB97M-V": 0.77, "spins_relaxed": ["doublet", "quartet"], "starts_relaxed": {"by the learned potential": 28, "by DFT": 4}, "in_ωB97X-D3(BJ)": {"parts": [{"part": "Ni", "count": 1, "Hirshfeld_charge_e": 0.36, "Hirshfeld_spin": 0.69}, {"part": "dmamp", "count": 2, "distances_Å": {"Ni–O": 1.74, "Ni–N": 1.939}, "Hirshfeld_charge_e": 0.32, "Hirshfeld_spin": 0.16}], "angles_degrees": {"N–Ni–N": [178], "N–Ni–O": [89, 91], "O–Ni–O": [175]}, "zero_point_energy_eV": 11.109, "atoms_Å": "Ni 0.000 0.000 0.000; O 1.554 0.403 -0.670; C 1.578 0.995 -1.974; C 2.738 1.990 -2.019; C 1.803 -0.116 -3.004; C 0.248 1.741 -2.120; N -0.851 0.993 -1.432; C -1.566 0.067 -2.343; C -1.835 1.947 -0.863; H 2.628 2.751 -1.231; H 3.690 1.463 -1.864; H 2.780 2.498 -2.995; H 2.804 -0.549 -2.861; H 1.075 -0.932 -2.894; H 1.742 0.277 -4.031; H 0.340 2.707 -1.606; H -0.032 1.938 -3.167; H -2.060 0.646 -3.140; H -0.864 -0.639 -2.797; H -2.316 -0.484 -1.764; H -2.634 1.383 -0.367; H -1.338 2.596 -0.129; H -2.256 2.568 -1.670; O -1.551 -0.531 0.582; C -1.564 -1.536 1.602; C -1.725 -2.903 0.929; C -2.756 -1.263 2.519; C -0.257 -1.360 2.382; N 0.850 -0.948 1.462; C 1.787 -0.040 2.170; C 1.619 -2.107 0.946; H -2.713 -2.960 0.450; H -1.652 -3.719 1.665; H -0.972 -3.066 0.145; H -2.792 -1.995 3.342; H -3.693 -1.341 1.949; H -2.692 -0.253 2.950; H -0.394 -0.537 3.095; H 0.040 -2.256 2.949; H 2.592 0.247 1.484; H 2.205 -0.554 3.050; H 1.249 0.860 2.498; H 2.112 -2.624 1.785; H 0.953 -2.809 0.435; H 2.374 -1.740 0.240"}}, {"species": "Ni(dmamp)2⁻", "spin": "doublet", "⟨S²⟩_in_ωB97M-V": 0.76, "spins_relaxed": ["doublet", "quartet"], "starts_relaxed": {"by the learned potential": 24, "by DFT": 4}, "in_ωB97X-D3(BJ)": {"parts": [{"part": "Ni", "count": 1, "Hirshfeld_charge_e": 0.02, "Hirshfeld_spin": 0.91}, {"part": "dmamp", "count": 2, "distances_Å": {"Ni–O": 2.019, "Ni–N": 2.14}, "Hirshfeld_charge_e": -0.51, "Hirshfeld_spin": 0.05}], "angles_degrees": {"N–Ni–N": [180], "N–Ni–O": [85, 95], "O–Ni–O": [179]}, "zero_point_energy_eV": 10.844, "atoms_Å": "Ni 0.000 0.000 0.000; O 1.417 1.418 -0.238; C 1.806 1.439 -1.554; C 2.537 2.759 -1.888; C 2.774 0.267 -1.853; C 0.547 1.380 -2.476; N -0.398 0.330 -2.077; C -0.246 -0.923 -2.806; C -1.793 0.753 -2.111; H 1.879 3.613 -1.654; H 3.435 2.844 -1.255; H 2.845 2.825 -2.949; H 3.701 0.419 -1.275; H 2.322 -0.673 -1.502; H 3.038 0.173 -2.924; H 0.036 2.346 -2.347; H 0.815 1.284 -3.551; H -0.572 -0.820 -3.867; H 0.801 -1.247 -2.796; H -0.851 -1.692 -2.303; H -2.407 -0.038 -1.656; H -1.913 1.664 -1.509; H -2.143 0.954 -3.150; O -1.451 -1.381 0.249; C -1.114 -2.193 1.304; C -0.053 -3.234 0.869; C -2.353 -2.959 1.821; C -0.598 -1.324 2.494; N 0.395 -0.326 2.078; C 0.201 0.983 2.689; C 1.779 -0.748 2.249; H -0.505 -3.906 0.119; H 0.333 -3.849 1.705; H 0.783 -2.714 0.378; H -2.127 -3.608 2.689; H -2.754 -3.587 1.009; H -3.137 -2.240 2.109; H -1.476 -0.776 2.868; H -0.209 -1.944 3.331; H 0.887 1.697 2.208; H 0.386 0.963 3.788; H -0.827 1.325 2.505; H 2.059 -0.802 3.327; H 1.936 -1.736 1.802; H 2.428 -0.027 1.730"}}], "notes_on_the_results": {"doubts": ["The double hybrid lies 0.88 eV outside the other functionals' range for Ni(dmamp)2 → Ni(dmamp) + dmamp (and over 0.6 eV for 1 more threshold). Either side may be wrong, as where one determinant describes a species badly.", "In the reference determinant of B2GP-PLYP-D3(BJ), Ni(dmamp) is a mixture of spins (⟨S²⟩ is 1.64, against 0.75 for a pure doublet), which makes B2GP-PLYP-D3(BJ) less sure.", "In B2GP-PLYP-D3(BJ), Ni(dmamp) slid away from the electronic state that it started in.", "The methods disagree on the spin of Ni(dmamp)⁻: the singlet is lower in B2GP-PLYP-D3(BJ), by up to 0.69 eV. The relaxed Ni(dmamp)⁻ is taken as the triplet in every method.", "In B2GP-PLYP-D3(BJ), Ni(dmamp)⁻ slid away from the electronic state that it started in.", "In the reference determinant of B2GP-PLYP-D3(BJ), Ni(dmamp)2⁺ at the neutral's structure is a mixture of spins (⟨S²⟩ is 1.04, against 0.75 for a pure doublet), which makes B2GP-PLYP-D3(BJ) less sure."]}, "run_times": ["ωB97X-D3(BJ) relaxations of a neutral species, with its vibrations, and its single points in four functionals and with spin–orbit coupling, and its ions at that structure, its Hartree–Fock orbitals and its dipole in small fields, in PySCF (45 atoms): 5,144 s on 32 vCPUs (AMD EPYC).", "search over the ions' shapes, conformers and spins, with the learned potential OrbMol-v2, 3 runs (22 to 45 atoms): 130 to 493 s each on 4 vCPUs (AMD EPYC, Intel Xeon).", "ωB97X-D3(BJ) relaxations of a cation, with its vibrations, and its single points in four functionals and with spin–orbit coupling, in PySCF (45 atoms): 7,316 s on 32 vCPUs (AMD EPYC).", "ωB97X-D3(BJ) relaxations of an anion, with its vibrations, and its single points in four functionals and with spin–orbit coupling, in PySCF (45 atoms): 16,271 s on 32 vCPUs (AMD EPYC).", "ωB97X-D3(BJ) relaxations of a neutral species, with its vibrations, and its single points in four functionals and with spin–orbit coupling, and its ions at that structure, its Hartree–Fock orbitals and its dipole in small fields, in PySCF, 2 runs (22 to 23 atoms): 1,934 to 4,909 s each on 8 vCPUs (AMD EPYC).", "ωB97X-D3(BJ) relaxations of a cation, with its vibrations, and its single points in four functionals and with spin–orbit coupling, in PySCF, 2 runs (22 to 23 atoms): 865 to 3,601 s each on 8 vCPUs (AMD EPYC, Intel Xeon).", "ωB97X-D3(BJ) relaxations of an anion, with its vibrations, and its single points in four functionals and with spin–orbit coupling, in PySCF, 2 runs (22 to 23 atoms): 1,267 to 5,559 s each on 8 vCPUs (AMD EPYC)."]}